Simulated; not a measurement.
{"material": "amorphous SiO₂/largely crystalline HfO₂ with an oxide layer of 50% Mg and 50% Sr, at 10.9×10¹⁴ cations/cm²", "family": "thinner and thicker dipole layers between amorphous silica and largely crystalline hafnia", "design": {"dopant": "Mg", "codopant": "Sr", "share": 50, "cations": 12}, "added_cations_1e14_per_cm2": {"Mg": 5.44, "Sr": 5.44}, "method": "Learned potentials made this structure. NEP89 quenched the two films, and PET-MAD relaxed them, and then, with every mass set to 25 u, melted the middle of the stack at 5000 K, held it at 3200 K for 4.5 ps, cooled it to 1400 K in 9 ps and then to 100 K, and relaxed it. r²SCAN at 500 eV (PAW, Γ point, dipole correction) then relaxed it for up to 12 steps, towards 0.12 eV/Å. Atoms tagged 0 stayed where the potentials put them, and those tagged 2 moved as one body. The undoped stacks' and crystalline oxides' values were calculated beforehand in the DFT code, with the same PAW files. A threshold shift is the vacuum step of a blank, which is the same stack with a layer of HfO₂, less this stack's. The blank's layer has as many cations as this one. What HSE06 adds to the blank is taken from a blank with eight. No cell was tested for whether bonds still join the silica to the hafnia.", "check_against_measurements": "At this dose the method failed its check. With La, Al and Y, mean shifts from the blank were 0.37 V off, where predicting no shift gives 0.29, though the three came out in the measured order. From the stack with no layer, which wasn't the check's zero, they were 0.20 V off. The measured values were interpolated or scaled from other doses, and the other elements and quantities are unchecked at this one. Measured with Mg alone, in other stacks: −0.2 V (Ritzenthaler et al., ICICDT 2015) and −0.5 V (Sato et al., VLSI Symposium 2008), both at unknown doses. Measured with Sr alone, in other stacks: the most negative of five caps of unknown dose (Kirsch et al., Applied Physics Letters, 2008), whose shifts were 0.25 to 0.6 V in size (Sivasubramani et al., VLSI Symposium 2007).", "limits": "There is no silicon channel, gate metal or fixed charge, and the layer was put at the interface by hand. The potentials have no explicit long-range electrostatics. PET-MAD's energies favour large dipoles more than r²SCAN's do, so it probably exaggerates differences between layers. The slab's free faces can set its gap. The melt's height is fixed by an assumed volume for each oxide, which the added thickness mostly repeats.", "note": "This is one small glass. Its step scatters from glass to glass by 0.6 to 1.2 V, depending on the layer, so only the mean of many is a prediction. A state's shares are as the DFT code divides it among the atoms, and another division would give other shares.", "zero_of_the_shifts": "The blank only adds HfO₂ to HfO₂, which should shift nothing, yet its vacuum step lies 0.41 ± 0.05 V from that of the stack with no layer, for an unknown cause. So the zero of these shifts is unsure by about that much, and those from the blank were mostly more negative than the measured ones.", "threshold_shift_of_all_cells_V": {"mean": -1.234, "standard_error": 0.091, "cells": 128, "mean_from_the_stack_with_no_layer": -0.824}, "r2SCAN": {"vacuum_step_hafnia_less_silica_eV": 0.011, "slab_gap_eV": 3.762, "highest_filled_state_shares": {"O": 0.94, "Si": 0.0, "Hf": 0.05, "Sr": 0.01, "Mg": 0.0}, "lowest_empty_state_shares": {"O": 0.63, "Si": 0.13, "Hf": 0.02, "Sr": 0.09, "Mg": 0.12}, "threshold_shift_V": -1.04, "largest_force_left_eV_per_angstrom": 0.086, "dopants": {"Mg": {"effective_coordination_number": 4.06, "oxygen_bond_angstrom": 2.031, "share_of_its_oxygens_on_Si": 0.79, "share_of_its_oxygens_on_Hf": 0.32}, "Sr": {"effective_coordination_number": 5.32, "oxygen_bond_angstrom": 2.515, "share_of_its_oxygens_on_Si": 0.59, "share_of_its_oxygens_on_Hf": 0.5}}, "Si_O_Si_bridges": 40, "oxygens_on_one_Si": 17, "O_O_bonds": 0}, "structure_from_the_learned_potentials": {"cell_angstrom": [10.5, 10.5, 30.0], "elements": "O Si O Si O O Si Si O Si O Si O O O O Si O O O O Si Si O O O Si O O O O O Si O O O O Si O O O O Si O O Si Si Si O O O Si O O Si O O O O O O Si Si O O O O O Si Si Si Si O Hf O O Hf O O O Hf Hf O O O Hf O Hf O Hf O O Hf O O O O Hf O O O O O Hf Hf O O Hf Hf O O Hf Hf O Hf O O Hf O O O O O O O O Hf O Hf O Hf O O O O O O Hf O O O Hf Hf Hf O O O Sr O O O Mg O O Sr O Sr Sr Mg Mg O O O Mg Sr Sr Mg Mg", "tags": "001110000111110001010111100110010101011101101011111100110110000000000011112222222112121111212222121111112121222222222121111222211122121211112111111111111111111111111111", "positions_angstrom": [[10.264, 2.8, 5.607], [2.263, 7.018, 7.152], [5.317, 4.831, 12.489], [7.933, 1.79, 14.644], [3.832, 6.709, 11.139], [3.798, 2.827, 8.397], [10.419, 5.594, 7.647], [8.931, 3.667, 6.116], [3.517, 6.931, 6.149], [6.844, 7.779, 13.783], [4.697, 1.266, 10.261], [3.572, 2.43, 9.978], [8.328, 5.212, 13.074], [4.163, 9.057, 10.047], [2.628, 7.058, 8.732], [5.298, 7.05, 7.973], [6.586, 6.3, 8.565], [9.549, 1.359, 14.514], [7.691, 7.498, 8.63], [9.021, 6.627, 10.9], [1.378, 5.684, 6.969], [0.656, 1.703, 14.561], [3.393, 0.167, 14.483], [9.093, 2.45, 10.038], [0.509, 10.489, 11.325], [4.754, 1.205, 6.455], [3.985, 2.627, 6.792], [6.363, 10.095, 11.145], [2.734, 10.446, 12.704], [5.816, 10.239, 8.426], [1.142, 0.468, 6.238], [7.34, 1.709, 13.081], [9.658, 3.0, 8.677], [4.503, 1.238, 13.952], [2.437, 2.69, 6.244], [1.753, 0.5, 14.929], [10.167, 6.987, 8.424], [9.099, 6.5, 12.539], [3.58, 3.719, 10.869], [7.118, 0.928, 15.703], [7.506, 3.908, 5.33], [1.742, 8.322, 10.673], [5.284, 10.28, 9.983], [3.308, 9.922, 7.548], [1.416, 7.322, 15.263], [5.055, 7.336, 6.385], [0.655, 9.419, 10.097], [9.072, 7.46, 9.513], [6.203, 5.894, 10.117], [0.141, 6.564, 13.087], [9.59, 8.938, 9.997], [5.397, 6.126, 11.517], [1.452, 8.335, 6.644], [1.031, 9.946, 8.644], [3.196, 7.781, 10.037], [2.233, 1.598, 10.513], [5.306, 8.948, 6.162], [5.984, 7.308, 12.462], [8.421, 7.838, 13.255], [5.923, 6.235, 5.52], [10.247, 4.506, 8.83], [1.723, 9.815, 7.222], [6.281, 4.722, 6.091], [6.855, 5.044, 7.58], [4.933, 3.802, 6.163], [8.547, 2.899, 7.499], [9.44, 5.187, 6.426], [0.447, 2.175, 8.092], [0.943, 2.064, 6.523], [4.836, 10.209, 7.12], [1.752, 0.949, 11.903], [0.872, 5.963, 14.516], [7.732, 5.431, 17.386], [0.531, 9.741, 19.046], [0.631, 6.424, 24.607], [0.626, 8.865, 24.668], [9.381, 2.477, 24.246], [2.377, 6.473, 22.648], [4.126, 6.422, 24.605], [2.378, 1.225, 22.664], [2.377, 7.719, 24.237], [4.124, 4.1, 18.976], [4.438, 8.156, 17.488], [9.377, 9.198, 22.855], [5.848, 0.132, 18.811], [5.88, 2.477, 24.246], [4.251, 0.053, 21.008], [5.92, 1.432, 20.51], [1.154, 9.626, 17.087], [2.311, 6.44, 20.496], [5.874, 6.477, 22.647], [2.544, 5.335, 18.818], [0.63, 5.06, 23.13], [2.378, 3.943, 22.849], [7.629, 8.866, 24.67], [0.628, 3.622, 24.665], [7.582, 2.636, 20.675], [9.378, 7.721, 24.238], [3.19, 2.809, 17.661], [7.577, 3.366, 14.929], [4.071, 7.788, 20.449], [5.957, 2.969, 18.691], [0.692, 0.036, 20.969], [7.475, 4.193, 19.183], [4.128, 10.312, 23.146], [9.447, 8.508, 18.606], [9.381, 6.473, 22.651], [2.156, 1.121, 17.115], [7.629, 10.313, 23.148], [5.88, 3.948, 22.851], [7.629, 1.18, 24.623], [2.379, 2.475, 24.246], [0.628, 10.312, 23.147], [9.382, 3.943, 22.847], [7.632, 5.06, 23.128], [0.632, 1.178, 24.623], [4.126, 8.864, 24.666], [9.55, 1.932, 20.454], [4.129, 1.178, 24.622], [0.988, 1.536, 18.726], [4.127, 5.223, 20.973], [2.745, 10.452, 18.906], [0.803, 2.708, 20.974], [5.879, 9.202, 22.859], [7.632, 3.622, 24.661], [5.879, 1.229, 22.664], [5.877, 7.72, 24.237], [1.282, 7.992, 19.78], [7.697, 9.591, 18.962], [7.396, 0.009, 20.947], [4.128, 5.059, 23.13], [2.377, 9.198, 22.855], [7.472, 5.368, 20.86], [9.379, 1.224, 22.665], [6.896, 8.025, 19.904], [7.626, 6.425, 24.601], [0.976, 2.558, 15.88], [2.259, 1.464, 20.558], [0.708, 5.456, 21.032], [7.176, 8.749, 17.143], [4.128, 3.62, 24.662], [5.954, 6.541, 17.065], [4.326, 9.344, 19.251], [5.739, 6.631, 20.658], [3.901, 0.429, 16.229], [3.62, 9.063, 14.673], [3.982, 2.576, 20.345], [9.436, 6.87, 20.366], [10.218, 5.389, 15.496], [4.861, 5.062, 16.586], [9.226, 0.462, 19.07], [5.901, 0.284, 12.973], [6.387, 9.261, 14.173], [9.327, 3.528, 19.071], [2.445, 7.923, 13.057], [6.854, 6.751, 15.069], [5.286, 2.641, 16.22], [9.553, 8.232, 16.239], [8.256, 5.13, 15.39], [5.923, 9.846, 16.078], [5.665, 5.609, 18.933], [2.135, 5.192, 13.857], [1.093, 2.024, 12.987], [6.998, 3.816, 12.992], [0.746, 4.073, 17.784], [8.572, 0.63, 11.21], [2.72, 8.434, 16.355], [3.326, 4.346, 12.608]]}, "structure_after_r2SCAN": {"cell_angstrom": [10.5, 10.5, 30.0], "elements": "O Si O Si O O Si Si O Si O Si O O O O Si O O O O Si Si O O O Si O O O O O Si O O O O Si O O O O Si O O Si Si Si O O O Si O O Si O O O O O O Si Si O O O O O Si Si Si Si O Hf O O Hf O O O Hf Hf O O O Hf O Hf O Hf O O Hf O O O O Hf O O O O O Hf Hf O O Hf Hf O O Hf Hf O Hf O O Hf O O O O O O O O Hf O Hf O Hf O O O O O O Hf O O O Hf Hf Hf O O O Sr O O O Mg O O Sr O Sr Sr Mg Mg O O O Mg Sr Sr Mg Mg", "tags": "001110000111110001010111100110010101011101101011111100110110000000000011112222222112121111212222121111112121222222222121111222211122121211112111111111111111111111111111", "positions_angstrom": [[10.264, 2.8, 5.607], [2.263, 7.018, 7.152], [5.342, 4.947, 12.471], [7.826, 2.065, 14.475], [3.835, 6.724, 11.054], [3.798, 2.827, 8.397], [10.419, 5.594, 7.647], [8.931, 3.667, 6.116], [3.517, 6.931, 6.149], [6.897, 8.169, 13.485], [4.629, 1.269, 10.29], [3.551, 2.474, 9.969], [8.35, 5.521, 13.047], [4.155, 9.086, 10.055], [2.628, 7.058, 8.732], [5.298, 7.05, 7.973], [6.586, 6.3, 8.565], [9.404, 1.49, 14.286], [7.691, 7.498, 8.63], [9.055, 6.574, 10.784], [1.378, 5.684, 6.969], [0.48, 1.975, 14.291], [3.304, 0.662, 14.239], [9.099, 2.423, 10.027], [0.48, 10.554, 11.252], [4.754, 1.205, 6.455], [3.985, 2.627, 6.792], [6.377, 10.2, 11.086], [2.708, 10.724, 12.55], [5.816, 10.239, 8.426], [1.142, 0.468, 6.238], [7.246, 2.046, 12.903], [9.658, 3.0, 8.677], [4.283, 1.839, 13.598], [2.437, 2.69, 6.244], [1.656, 0.87, 14.671], [10.167, 6.987, 8.424], [9.138, 6.742, 12.4], [3.596, 3.72, 10.91], [6.883, 1.273, 15.471], [7.506, 3.908, 5.33], [1.752, 8.368, 10.679], [5.268, 10.312, 9.963], [3.308, 9.922, 7.548], [1.556, 7.653, 14.983], [5.055, 7.336, 6.385], [0.641, 9.429, 10.095], [9.075, 7.489, 9.475], [6.22, 5.906, 10.113], [0.162, 6.874, 12.941], [9.582, 8.953, 9.981], [5.38, 6.214, 11.482], [1.452, 8.335, 6.644], [1.031, 9.946, 8.644], [3.178, 7.814, 10.018], [2.135, 1.706, 10.319], [5.306, 8.948, 6.162], [5.884, 7.482, 12.371], [8.411, 8.188, 12.789], [5.923, 6.235, 5.52], [10.247, 4.506, 8.83], [1.723, 9.815, 7.222], [6.281, 4.722, 6.091], [6.855, 5.044, 7.58], [4.933, 3.802, 6.163], [8.547, 2.899, 7.499], [9.44, 5.187, 6.426], [0.447, 2.175, 8.092], [0.943, 2.064, 6.523], [4.836, 10.209, 7.12], [1.649, 1.126, 11.728], [0.927, 6.282, 14.336], [7.714, 5.928, 17.156], [0.332, 10.202, 18.636], [0.458, 6.896, 24.191], [0.452, 9.338, 24.252], [9.207, 2.95, 23.83], [2.203, 6.946, 22.232], [3.953, 6.895, 24.189], [2.204, 1.698, 22.248], [2.203, 8.192, 23.821], [3.936, 4.53, 18.727], [4.339, 8.653, 17.149], [9.204, 9.67, 22.439], [5.687, 0.635, 18.406], [5.706, 2.95, 23.83], [4.105, 0.506, 20.615], [5.76, 1.899, 20.118], [1.017, 10.037, 16.731], [2.123, 6.928, 20.086], [5.701, 6.95, 22.232], [2.418, 5.827, 18.419], [0.456, 5.533, 22.714], [2.204, 4.416, 22.433], [7.455, 9.338, 24.254], [0.455, 4.095, 24.249], [7.417, 3.09, 20.307], [9.204, 8.194, 23.823], [3.01, 3.327, 17.326], [7.655, 3.653, 14.797], [3.869, 8.23, 20.076], [5.76, 3.44, 18.338], [0.492, 0.51, 20.559], [7.331, 4.625, 18.83], [3.954, 10.785, 22.73], [9.242, 8.971, 18.228], [9.207, 6.946, 22.235], [2.029, 1.594, 16.787], [7.456, 10.786, 22.733], [5.706, 4.421, 22.435], [7.456, 1.653, 24.207], [2.205, 2.948, 23.83], [0.454, 10.785, 22.731], [9.208, 4.416, 22.431], [7.458, 5.532, 22.712], [0.458, 1.651, 24.207], [3.952, 9.336, 24.251], [9.399, 2.362, 20.071], [3.956, 1.65, 24.206], [0.812, 1.95, 18.343], [3.95, 5.671, 20.573], [2.62, 10.902, 18.522], [0.657, 3.176, 20.534], [5.706, 9.674, 22.443], [7.458, 4.095, 24.245], [5.705, 1.702, 22.248], [5.704, 8.192, 23.821], [1.083, 8.452, 19.369], [7.506, 10.081, 18.542], [7.237, 0.453, 20.531], [3.954, 5.532, 22.714], [2.203, 9.671, 22.44], [7.294, 5.861, 20.443], [9.205, 1.697, 22.249], [6.533, 8.535, 19.397], [7.453, 6.898, 24.185], [0.752, 2.929, 15.541], [2.088, 1.893, 20.171], [0.53, 5.919, 20.596], [7.006, 9.157, 16.75], [3.954, 4.093, 24.246], [5.968, 7.069, 16.734], [4.215, 9.8, 18.911], [5.536, 7.069, 20.232], [3.8, 1.052, 15.904], [3.743, 9.602, 14.541], [3.818, 3.009, 20.039], [9.268, 7.31, 19.946], [10.241, 5.833, 15.358], [5.047, 5.716, 15.801], [9.036, 0.937, 18.641], [5.733, 0.734, 12.71], [6.383, 9.648, 13.812], [9.158, 3.932, 18.692], [2.872, 8.111, 13.012], [7.144, 7.286, 14.836], [5.188, 3.179, 15.9], [9.358, 8.575, 15.888], [8.267, 5.489, 15.19], [5.645, 10.188, 15.732], [5.451, 6.022, 18.489], [2.131, 5.375, 13.738], [0.898, 2.231, 12.706], [7.085, 4.084, 12.848], [0.6, 4.513, 17.474], [8.577, 0.642, 11.322], [2.603, 8.853, 16.135], [3.405, 4.284, 12.703]]}, "run_times": ["melt and quench of 2 cells with the learned potential PET-MAD, 64 runs (168 atoms): 3,238 to 5,884 s each on 4 vCPUs (AMD EPYC, Intel Xeon).", "r²SCAN relaxation, 128 runs (168 atoms): 125 to 979 s each on 16 vCPUs (AMD EPYC, Intel Xeon).", "HSE06 single point, 4 runs (168 atoms): 448 to 914 s each on 16 vCPUs (AMD EPYC, Intel Xeon)."]}